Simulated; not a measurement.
{"material": "amorphous SiO₂/largely crystalline HfO₂ with an oxide layer of 50% In and 50% Nd", "family": "dipole layers between amorphous silica and largely crystalline hafnia", "design": {"dopant": "Nd", "codopant": "In", "share": 50}, "added_cations_1e14_per_cm2": {"In": 3.63, "Nd": 3.63}, "method": "Learned potentials made this structure. NEP89 quenched the two films, and PET-MAD relaxed them, and then, with every mass set to 25 u, melted the middle of the stack at 5000 K, held it at 3200 K for 4.5 ps, cooled it to 1400 K in 9 ps and then to 100 K, and relaxed it. r²SCAN in our DFT code at 500 eV (PAW, Γ point, dipole correction) then relaxed it for up to 12 steps, towards 0.12 eV/Å. Atoms tagged 0 stayed where the potentials put them, and those tagged 2 moved as one body. The undoped stacks' and crystalline oxides' values were calculated beforehand in our DFT code, with the same PAW files. A threshold shift is the vacuum step of a blank, which is the same stack with a layer of HfO₂, less this stack's. The learned potential is poor for open 4f shells, so it melted La in place of Nd, and only the DFT relaxation tells the two apart. There Nd is trivalent, with its 4f electrons held in the core, so their levels are left out of the gap.", "check_against_measurements": "This method missed its check: for six elements, differences between mean shifts were 0.32 V off, where 0.25 was allowed and predicting no change gives 0.44. That supports a large change's direction, and not its size. The other quantities are unchecked. No measured shift was compared for In. No measured shift was compared for Nd.", "limits": "There is no silicon channel, gate metal or fixed charge, and the layer was put at the interface by hand. The potentials have no explicit long-range electrostatics. PET-MAD's energies favour large dipoles more than r²SCAN's do, so it probably exaggerates differences between layers. The slab's free faces can set its gap. The melt's height is fixed by an assumed volume for each oxide, which the added thickness mostly repeats.", "note": "This is one small glass. Its step scatters from glass to glass by 0.6 to 1.2 V, depending on the layer, so only the mean of many is a prediction. A state's shares are as our DFT code divides it among the atoms, and another division would give other shares.", "caution": "Some of these results are doubtful; see the notes after them.", "zero_of_the_shifts": "The blank only adds HfO₂ to HfO₂, which should shift nothing, yet its vacuum step lies 0.26 ± 0.05 V from that of the stack with no layer, for an unknown cause. So the zero of these shifts is unsure by about that much, and those from the blank were mostly more negative than the measured ones.", "threshold_shift_of_all_cells_V": {"mean": -0.443, "standard_error": 0.072, "cells": 127, "mean_from_the_stack_with_no_layer": -0.181}, "r2SCAN": {"vacuum_step_hafnia_less_silica_eV": -1.847, "slab_gap_eV": 3.264, "highest_filled_state_shares": {"O": 0.94, "Si": 0.03, "Hf": 0.0, "Nd": 0.01, "In": 0.02}, "lowest_empty_state_shares": {"O": 0.52, "Si": 0.02, "Hf": 0.15, "Nd": 0.01, "In": 0.3}, "threshold_shift_V": 0.323, "largest_force_left_eV_per_angstrom": 0.063, "dopants": {"In": {"effective_coordination_number": 4.3, "oxygen_bond_angstrom": 2.099, "share_of_its_oxygens_on_Si": 0.69, "share_of_its_oxygens_on_Hf": 0.31}, "Nd": {"effective_coordination_number": 6.25, "oxygen_bond_angstrom": 2.419, "share_of_its_oxygens_on_Si": 0.55, "share_of_its_oxygens_on_Hf": 0.55}}, "Si_O_Si_bridges": 38, "oxygens_on_one_Si": 20, "O_O_bonds": 0}, "structure_from_the_learned_potentials": {"cell_angstrom": [10.5, 10.5, 29.0], "elements": "O Si Si O O O Si O O O O Si O Si Si O Si Si O O O Si Si O O O O O O O O O Si O O O Si Si O O O Si O O O O Si O Si O Si O O O O Si O O Si Si O O Si Si O O Si O Si O O O Hf O O Hf O O Hf O O O Hf Hf Hf O O Hf O O Hf O O Hf O O O Hf O O O O O O Hf Hf O O O O O O O O O O O Hf Hf O O O O O O Hf Hf O O Hf O O Hf Hf Hf O O O O Hf O Hf Hf Hf Nd O In O O O O Nd In O Nd O O In Nd O In O O O", "tags": "11011110011110101111101110110111100101000000001100000110011111001001000012212211222112212211122211111112211121121222122111212212221122222111122111111111111111111111", "positions_angstrom": [[1.484, 2.758, 9.768], [1.603, 7.968, 9.325], [0.545, 3.571, 8.729], [9.034, 0.856, 13.307], [10.33, 4.622, 9.792], [8.092, 2.431, 11.537], [2.568, 8.604, 12.119], [4.433, 6.752, 5.142], [5.133, 9.379, 5.638], [7.365, 9.967, 9.474], [4.852, 5.496, 9.376], [9.868, 6.055, 10.391], [6.767, 8.047, 11.482], [8.955, 9.348, 6.778], [8.764, 8.407, 15.377], [5.259, 4.156, 5.198], [8.616, 3.982, 16.488], [2.344, 7.794, 16.713], [1.887, 1.167, 18.41], [1.706, 7.476, 12.853], [5.09, 2.239, 14.112], [8.358, 6.497, 8.032], [5.444, 8.891, 11.617], [5.852, 1.556, 10.175], [6.16, 5.908, 13.619], [4.256, 7.725, 7.579], [8.519, 6.464, 9.617], [9.478, 6.048, 11.972], [6.817, 6.023, 7.956], [4.9, 4.466, 15.748], [9.168, 6.55, 18.468], [2.243, 4.004, 14.832], [5.869, 0.105, 9.362], [9.848, 2.943, 7.755], [9.446, 10.3, 7.992], [7.849, 8.874, 14.085], [4.066, 5.213, 5.576], [1.645, 3.076, 11.424], [5.896, 3.523, 7.608], [5.955, 1.586, 5.683], [10.474, 4.151, 5.465], [6.244, 3.152, 6.062], [1.408, 8.662, 7.815], [2.59, 8.597, 5.575], [10.284, 9.016, 5.853], [8.441, 7.936, 7.352], [7.2, 2.503, 10.19], [9.596, 0.466, 10.64], [6.064, 0.06, 6.296], [7.864, 3.404, 5.876], [1.165, 8.214, 6.282], [2.559, 4.74, 5.128], [1.379, 4.453, 7.631], [8.081, 1.844, 9.005], [2.162, 8.895, 10.524], [1.242, 4.994, 6.08], [0.971, 6.608, 6.111], [2.542, 6.652, 9.169], [9.43, 1.515, 11.915], [8.705, 0.364, 9.289], [3.101, 2.494, 11.928], [6.878, 4.053, 9.936], [9.262, 3.897, 6.54], [3.867, 6.323, 8.369], [4.946, 9.599, 10.212], [5.434, 0.229, 7.796], [4.122, 8.143, 5.981], [0.27, 7.309, 9.932], [6.134, 4.733, 8.669], [9.126, 5.378, 7.182], [7.634, 10.082, 6.139], [3.843, 5.244, 7.175], [3.812, 0.276, 18.231], [5.562, 7.554, 22.055], [5.561, 10.277, 21.862], [0.31, 10.464, 17.373], [9.062, 7.553, 22.054], [7.314, 5.067, 23.816], [7.427, 5.308, 18.767], [0.55, 1.438, 16.087], [9.064, 10.276, 21.862], [0.311, 2.626, 23.866], [9.062, 3.774, 23.443], [8.847, 2.29, 19.628], [7.123, 10.245, 17.638], [3.811, 5.068, 23.817], [9.06, 2.302, 22.054], [5.614, 2.594, 16.139], [3.811, 7.876, 23.868], [7.311, 2.626, 23.872], [9.146, 7.991, 19.866], [7.339, 6.746, 20.281], [5.315, 9.325, 17.949], [9.063, 9.023, 23.445], [0.312, 7.875, 23.868], [0.312, 10.318, 23.819], [5.659, 10.216, 12.643], [1.843, 2.831, 16.336], [2.01, 7.049, 18.223], [5.833, 6.644, 18.303], [7.218, 1.299, 20.237], [1.162, 6.97, 15.949], [6.502, 0.557, 15.852], [0.311, 5.068, 23.817], [2.062, 3.773, 23.443], [5.63, 2.708, 19.779], [3.818, 3.798, 19.832], [5.66, 1.372, 18.128], [7.312, 10.316, 23.819], [3.835, 1.364, 20.088], [7.656, 2.903, 15.825], [9.063, 5.027, 21.859], [3.594, 9.301, 19.64], [2.062, 10.276, 21.862], [5.562, 5.028, 21.86], [5.562, 2.302, 22.056], [8.973, 0.765, 18.149], [5.562, 3.774, 23.443], [7.311, 6.438, 22.343], [7.712, 5.334, 16.691], [1.648, 3.99, 18.086], [3.633, 1.91, 16.646], [2.062, 2.302, 22.054], [9.959, 9.3, 16.005], [3.812, 2.626, 23.869], [3.811, 1.187, 22.344], [2.143, 2.634, 19.776], [7.312, 7.875, 23.87], [2.061, 5.027, 21.86], [2.062, 9.023, 23.444], [0.256, 9.168, 19.174], [0.371, 6.893, 20.355], [0.311, 6.438, 22.342], [5.563, 9.024, 23.445], [0.31, 1.187, 22.343], [2.061, 7.554, 22.052], [3.812, 10.317, 23.82], [7.456, 9.082, 19.376], [9.057, 6.912, 14.786], [1.993, 8.128, 19.964], [0.24, 2.082, 20.271], [7.311, 1.188, 22.345], [3.811, 6.438, 22.342], [5.531, 8.12, 19.655], [6.05, 6.745, 15.703], [3.788, 7.247, 16.302], [7.203, 0.358, 13.937], [3.818, 6.864, 20.195], [7.644, 8.521, 16.603], [8.935, 3.7, 18.122], [1.764, 4.577, 12.003], [3.887, 5.325, 18.12], [7.786, 6.96, 12.84], [5.869, 3.914, 18.137], [4.148, 4.389, 13.427], [0.311, 2.352, 12.068], [10.134, 4.348, 15.975], [0.296, 5.747, 17.489], [0.644, 5.759, 13.795], [4.145, 8.062, 12.123], [3.958, 0.925, 12.891], [2.254, 9.408, 17.046], [7.408, 3.766, 20.118], [2.544, 10.018, 12.909]]}, "structure_after_r2SCAN": {"cell_angstrom": [10.5, 10.5, 29.0], "elements": "O Si Si O O O Si O O O O Si O Si Si O Si Si O O O Si Si O O O O O O O O O Si O O O Si Si O O O Si O O O O Si O Si O Si O O O O Si O O Si Si O O Si Si O O Si O Si O O O Hf O O Hf O O Hf O O O Hf Hf Hf O O Hf O O Hf O O Hf O O O Hf O O O O O O Hf Hf O O O O O O O O O O O Hf Hf O O O O O O Hf Hf O O Hf O O Hf Hf Hf O O O O Hf O Hf Hf Hf Nd O In O O O O Nd In O Nd O O In Nd O In O O O", "tags": "11011110011110101111101110110111100101000000001100000110011111001001000012212211222112212211122211111112211121121222122111212212221122222111122111111111111111111111", "positions_angstrom": [[1.441, 2.636, 9.692], [1.576, 7.951, 9.302], [0.545, 3.571, 8.729], [9.036, 0.683, 13.212], [10.364, 4.582, 9.8], [8.061, 2.374, 11.524], [2.414, 8.339, 12.111], [4.433, 6.752, 5.142], [5.133, 9.379, 5.638], [7.344, 9.937, 9.501], [4.851, 5.491, 9.368], [9.863, 6.014, 10.325], [6.555, 7.684, 11.204], [8.955, 9.348, 6.778], [8.624, 7.824, 15.011], [5.259, 4.156, 5.198], [8.463, 3.282, 16.049], [2.212, 7.098, 16.304], [1.728, 0.426, 18.028], [1.558, 7.143, 12.722], [4.991, 1.862, 13.85], [8.358, 6.497, 8.032], [5.316, 8.623, 11.438], [5.821, 1.493, 10.196], [5.935, 5.462, 13.304], [4.256, 7.725, 7.579], [8.485, 6.407, 9.614], [9.44, 5.878, 11.874], [6.817, 6.023, 7.956], [4.752, 3.938, 15.532], [8.965, 5.823, 18.017], [2.08, 3.54, 14.603], [5.834, 0.05, 9.361], [9.848, 2.943, 7.755], [9.446, 10.3, 7.992], [7.929, 8.479, 13.683], [4.066, 5.213, 5.576], [1.652, 2.85, 11.33], [5.896, 3.523, 7.608], [5.955, 1.586, 5.683], [10.474, 4.151, 5.465], [6.244, 3.152, 6.062], [1.408, 8.662, 7.815], [2.59, 8.597, 5.575], [10.284, 9.016, 5.853], [8.441, 7.936, 7.352], [7.158, 2.457, 10.18], [9.604, 0.458, 10.576], [6.064, 0.06, 6.296], [7.864, 3.404, 5.876], [1.165, 8.214, 6.282], [2.559, 4.74, 5.128], [1.379, 4.453, 7.631], [8.027, 1.816, 8.977], [2.024, 8.851, 10.561], [1.242, 4.994, 6.08], [0.971, 6.608, 6.111], [2.549, 6.658, 9.178], [9.395, 1.445, 11.874], [8.671, 0.348, 9.267], [3.009, 2.09, 11.81], [6.852, 4.017, 9.94], [9.262, 3.897, 6.54], [3.867, 6.323, 8.369], [4.867, 9.502, 10.108], [5.434, 0.229, 7.796], [4.122, 8.143, 5.981], [0.216, 7.262, 9.804], [6.134, 4.733, 8.669], [9.126, 5.378, 7.182], [7.634, 10.082, 6.139], [3.843, 5.244, 7.175], [3.614, -0.492, 17.826], [5.376, 6.635, 21.596], [5.375, 9.358, 21.402], [0.158, 9.792, 17.005], [8.876, 6.635, 21.594], [7.128, 4.149, 23.357], [7.242, 4.522, 18.34], [0.347, 0.78, 15.754], [8.878, 9.358, 21.403], [0.125, 1.708, 23.407], [8.876, 2.856, 22.984], [8.665, 1.533, 19.21], [6.913, 9.578, 17.33], [3.625, 4.149, 23.357], [8.874, 1.384, 21.594], [5.45, 1.986, 15.844], [3.625, 6.957, 23.409], [7.125, 1.707, 23.412], [8.97, 7.211, 19.449], [7.166, 5.91, 19.855], [5.14, 8.574, 17.558], [8.877, 8.105, 22.986], [0.126, 6.957, 23.408], [0.127, 9.4, 23.359], [5.62, 9.862, 12.523], [1.655, 2.187, 15.928], [1.904, 6.297, 17.79], [5.644, 5.867, 17.885], [7.045, 0.472, 19.771], [0.969, 6.339, 15.579], [6.312, -0.052, 15.562], [0.125, 4.15, 23.357], [1.876, 2.855, 22.984], [5.423, 1.948, 19.395], [3.645, 3.022, 19.368], [5.417, 0.637, 17.775], [7.126, 9.398, 23.359], [3.639, 0.573, 19.704], [7.51, 2.21, 15.362], [8.878, 4.109, 21.4], [3.414, 8.5, 19.226], [1.877, 9.358, 21.402], [5.376, 4.109, 21.401], [5.376, 1.384, 21.596], [8.811, 0.013, 17.762], [5.376, 2.856, 22.984], [7.125, 5.52, 21.883], [7.515, 4.597, 16.284], [1.475, 3.285, 17.696], [3.448, 1.29, 16.251], [1.876, 1.384, 21.594], [9.868, 8.593, 15.679], [3.626, 1.708, 23.41], [3.626, 0.269, 21.885], [1.966, 1.895, 19.373], [7.126, 6.957, 23.411], [1.875, 4.109, 21.401], [1.876, 8.105, 22.985], [0.096, 8.376, 18.802], [0.195, 6.038, 19.896], [0.125, 5.519, 21.883], [5.377, 8.105, 22.986], [0.124, 0.269, 21.884], [1.876, 6.636, 21.592], [3.626, 9.399, 23.36], [7.26, 8.266, 18.984], [8.768, 6.298, 14.486], [1.822, 7.321, 19.558], [0.055, 1.33, 19.838], [7.125, 0.27, 21.885], [3.625, 5.52, 21.883], [5.327, 7.333, 19.235], [5.944, 6.133, 15.442], [3.638, 6.541, 15.862], [7.249, -0.039, 13.736], [3.637, 6.037, 19.766], [7.454, 7.946, 16.185], [8.743, 2.942, 17.686], [1.95, 4.339, 11.885], [3.712, 4.57, 17.64], [7.557, 6.543, 12.526], [5.697, 3.148, 17.745], [4.036, 3.952, 13.246], [0.241, 2.351, 12.039], [9.968, 3.706, 15.563], [0.145, 5.056, 17.102], [0.517, 5.307, 13.526], [3.992, 7.852, 11.956], [3.867, 0.503, 12.767], [2.129, 8.704, 16.668], [7.22, 2.968, 19.704], [2.423, 9.665, 13.05]]}, "notes_on_the_results": {"known_limit": "Where our DFT code holds a lanthanide's 4f shell in the core, it uses pslibrary's PAW files with an added f projector. That projector was set by agreement with VASP, so a repeat in VASP isn't wholly independent. "}, "run_times": ["melt and quench of 2 cells with the learned potential PET-MAD, 64 runs (164 atoms): 2,757 to 4,960 s each on 4 vCPUs (AMD EPYC, Intel Xeon).", "r²SCAN relaxation in our DFT code, 127 runs (164 atoms): 118 to 1,465 s each on 16 vCPUs (AMD EPYC, Intel Xeon).", "HSE06 single point in our DFT code, 4 runs (164 atoms): 840 to 1,235 s each on 16 vCPUs (Intel Xeon)."]}